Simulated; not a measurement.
{"formula": "AlTa7N8", "space_group": "Fm-3m", "property": "Raman spectrum", "method": {"name": "harmonic modes at Γ, from force constants by perturbation theory in r²SCAN", "program": "The DFT code, with our own scripts for the modes and their symmetries", "known_error": "In our tests on 8 metals, half of 23 measured Raman lines were met within 2.1%, but three were 13 to 15% off; none of those crystals had an imaginary mode at Γ."}, "notes": ["Only a few kinds of bond are examined in naming a mode's motion, so it may also stretch others.", "The lines' areas aren't calculated.", "The k-points can move a metal's low modes far: in our tests a denser mesh raised one by half in one metal, and made a large imaginary one real in another.", "The values leave out spin–orbit coupling."], "caution": "Some of these results are doubtful; see the notes after them.", "values": {"lines_allowed_by_symmetry": 4, "strongest_line_cm-1": null, "strongest_line_percent_of_area": null, "strongest_line_efficiency_1e-9_per_cm_per_sr": null, "total_efficiency_1e-9_per_cm_per_sr": null, "lines": [{"frequency_cm-1": 443, "symmetry": "Eg", "kinetic_energy_and_motion": "N 100%; stretches Al–N"}, {"frequency_cm-1": 526, "symmetry": "A1g", "kinetic_energy_and_motion": "N 100%; stretches Al–N"}, {"frequency_cm-1": 545, "symmetry": "T2g", "kinetic_energy_and_motion": "N 100%"}, {"frequency_cm-1": 611, "symmetry": "T2g", "kinetic_energy_and_motion": "N 100%"}], "optical_modes_by_where_symmetry_allows_them": {"Raman": "A1g + Eg + 2T2g", "infrared": "7T1u", "neither Raman nor infrared": "A2u + Eu + T1g + 3T2u"}}, "structure": {"cell": {"a": 8.722}, "sites": [["Al", "4a", 0, 0, 0], ["Ta", "4b", 0.5, 0.5, 0.5], ["Ta", "24d", 0, 0.25, 0.25], ["N", "8c", 0.25, 0.25, 0.25], ["N", "24e", 0.2285, 0, 0]], "relaxed_in": "r²SCAN", "starting_structure": "an ordered model of a disordered alloy, made by putting other elements into a structure from the Materials Project or the Crystallography Open Database and relaxing it with the learned potential PET-OMat"}, "ground_state": {"method": "r²SCAN", "program": "dft", "energy_above_hull_meV_per_atom": 373, "magnetic_order": "none"}, "notes_on_the_results": {"notes": ["In r²SCAN the crystal has no gap, so any laser would be in resonance.", "An imaginary frequency means that in r²SCAN the crystal would distort along that vibration. Moving the atoms along the vibration at 161i cm⁻¹ would lower the space group to I4mm, R3m or Imm2, or further, depending on how its components are combined.", "An imaginary mode, T1u at 161i cm⁻¹, isn't Raman-active, and so isn't among the lines.", "Its harmonic spectrum, by frozen waves, has a mode of 160i cm⁻¹ at Γ, so the crystal may distort at 0 K, and all of this is for the undistorted structure."]}, "run_times": {"this_property": ["r²SCAN DFPT Γ-point phonons with their ground state (16 atoms, 8×8×8 k-mesh): 13 min on 16 vCPUs (AMD EPYC)."]}}